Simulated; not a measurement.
{"formula": "ZnMoF5", "space_group": "P2_1/c", "property": "relaxed structure and formation energy", "method": {"name": "r²SCAN+U (U = 2.7 eV on Mo)", "program": "dft", "known_error": "On oxides and halides with a U in our tests, it missed measured formation enthalpies by 0.03 eV per atom and volumes by 1% on average. Its competing phases and elements may have used any of our builds. Put on one zero, their energies agreed within 0.13 meV per atom in nine of ten, but about one magnetic run in fifty ended in another state."}, "notes": ["The hull is built from a list of measured and predicted phases of these elements, in the same method. Most of those were relaxed by a learned potential and then loosely by DFT, which in a few left the potential's cell as it was.", "The energies of the metals with a U, and of O₂, F₂ and Cl₂, each have a shift that is fitted to measured formation enthalpies.", "In our tests on fluorides of Cr and Co, the method favoured the metal's higher valence by about 0.2 eV per metal atom, which bears on the energy above the hull.", "A label such as F1 counts that element's sites, in the structure's order.", "The formation energy is relative to hcp Zn, Mo's fitted energy and F₂'s fitted energy.", "The gap in r²SCAN+U may be too narrow, but a U on Mo or W can also open a gap in a crystal that is really a metal.", "r²SCAN+U can choose the wrong magnetic order, or give one to a crystal that really has none."], "caution": "Some of these results are doubtful; see the notes after them.", "structure": {"cell": {"a": 5.079, "b": 10.223, "c": 7.736, "beta": 108.08}, "sites": [["Zn", "4e", -0.0124, -0.0011, 0.2832], ["Mo", "4e", 0.4074, 0.2417, 0.1341], ["F", "4e", 0.0778, 0.118, 0.1111], ["F", "4e", 0.1572, 0.1026, 0.5149], ["F", "4e", 0.2439, 0.6428, 0.8222], ["F", "4e", 0.3641, 0.5838, 0.2507], ["F", "4e", 0.3768, 0.1751, 0.874]], "relaxed_in": "r²SCAN+U (U = 2.7 eV on Mo)", "before_relaxation": {"source": "a calculated one from the Alexandria database", "space_group": "P2_1/c", "cell": {"a": 5.416, "b": 10.386, "c": 8.092, "beta": 107.2}, "sites": [["Zn", "4e", 0.0191, 0.0165, 0.3008], ["Mo", "4e", 0.4339, 0.247, 0.1435], ["F", "4e", 0.1286, 0.1197, 0.1297], ["F", "4e", 0.1661, 0.1027, 0.5368], ["F", "4e", 0.2477, 0.6301, 0.8265], ["F", "4e", 0.3236, 0.5926, 0.2595], ["F", "4e", 0.4168, 0.1939, 0.8891]]}}, "values": {"formation_energy_eV_per_atom": -2.646, "energy_above_hull_meV_per_atom": 67, "band_gap_eV": 3.55, "gap_is_direct": true, "least_direct_gap_eV": 3.55, "density_g_per_cm3": 4.46, "volume_Å3_per_atom": 13.64, "magnetic_order": "ferromagnetic", "kind_of_order_is_decided_in_this_method": false, "net_moment_μB_per_formula_unit": 3.0, "dimensions_of_bonding": 3, "is_polar": false, "nearest_neighbours_Å": {"Zn–F": 1.91, "Mo–F": 2.03}, "neighbours": {"Zn": "6 F (5 at 1.91 to 2.18 and 1 at 2.58 Å)", "Mo": "6 F at 2.03 to 2.09 Å [MoF₆ octahedron, angles 83 to 99°]", "F1, F3 and F4": "1 Zn at 1.91 to 1.96 Å and 1 Mo at 2.03 to 2.07 Å (Zn–F–Mo 133 to 165°)", "F2": "2 Zn at 2.03 and 2.18 Å and 1 Mo at 2.07 Å", "F5": "2 Mo at 2.08 and 2.09 Å (136° apart) and 1 Zn at 2.58 Å"}, "shortest_distances_of_other_pairs_Å": {"Zn–Zn": 3.32, "Zn–Mo": 3.49, "Mo–Mo": 3.87}, "lowest_mixture_of_other_formulas": [{"formula": "MoF3", "space_group": "R-3c", "share_of_atoms": 0.571, "formation_energy_eV_per_atom": -2.795, "structure_is_from": "the Materials Project"}, {"formula": "ZnF2", "space_group": "P4_2/mnm", "share_of_atoms": 0.429, "formation_energy_eV_per_atom": -2.605, "structure_is_from": "the Materials Project"}], "energy_above_that_mixture_meV_per_atom": 67}, "notes_on_the_results": {"notes": ["DFT reaches this structure both by itself and after a learned potential has taken the relaxation's first steps. No distortion of lower symmetry was looked for, except any that an order of spins or orbitals brings, so the crystal may be unstable against one.", "Through its 6 F, Zn shares edges with 1 Zn and 1 Mo, and corners with 5 Mo. Through its 6 F, Mo shares an edge with 1 Zn, and corners with 5 Zn and 2 Mo (Mo–F–Mo 136°).", "Another structure of this formula, one from the Materials Project in space group C2/c, lies 3 meV per atom below the crystal, which counts as a tie, and has nearly the same volume.", "The magnetic order is undecided, since the lowest states are too close to rank with confidence.", "The gap depends on the order: in r²SCAN+U and on the same k-points, another state, with opposed spins and no net moment, has a gap that is 0.12 eV wider.", "Occupations of the d shells' natural orbitals, out of 1 for each spin, with U = 2.7 eV on Mo: Mo, majority 0.98 × 3, 0.23, 0.22 and minority 0.20, 0.19, 0.09, 0.08 × 2.", "The band gap is direct, at Γ. Both edges of the gap belong to the majority spin. The valence bands are as high at a point near k = (0.12, 0.06, −0.04), to within 0.01 eV. Here k is in the reciprocal axes of the conventional cell."]}, "run_times": {"relaxation_and_ground_state": ["The learned potential PET-MAD, first guess at the structure, which DFT may not use (28 atoms): 23 s on 4 vCPUs (AMD EPYC).", "r²SCAN+U single point, 32 runs (spin-polarised): from 11 s (28 atoms, 24 k-points) to 66 s (28 atoms, 96 k-points) on 16 vCPUs, summing to 13 min.", "r²SCAN+U single point (28 atoms, 36 k-points, light settings): 20 s on 4 vCPUs (AMD EPYC).", "r²SCAN+U relaxation, 5 runs (28 atoms, spin-polarised): from 9 s (20 k-points, 2 steps) to 39 s (24 k-points, 8 steps) on 16 vCPUs (AMD EPYC), summing to 1.9 min.", "r²SCAN+U single point with band energies, 2 runs (28 atoms, 96 k-points, spin-polarised): 26 s (bands at 20 k-points) and 32 s (bands at 77 k-points) on 16 vCPUs (AMD EPYC).", "Together these used 4.2 vCPU-hours."]}}